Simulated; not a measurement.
{"formula": "Hf2AuC", "space_group": "P6_3/mmc", "property": "orbital make-up of the electronic states", "method": {"name": "r²SCAN, with Löwdin's projections of the states", "program": "our DFT code", "known_error": "In our tests on 61 crystals, our DFT code and VASP agreed within 0.05 eV on a centre and 1 point on a share nine times in ten, but another choice of orbitals often changes a share by 10 to 60% of itself, and typically moves a centre by 0.1 eV, or by 0.3 for an early metal's d and 0.7 for a metal's p."}, "notes": ["Our DFT code projects the states on free atoms' orbitals, made orthogonal by Löwdin's method, and our own script averages over energy, so counts and shares are approximate.", "A shell's centre is the mean energy of the middle 80% of its filled states, over all its element's atoms, and its marks are the means around their 10% and 90% points. Its count includes its share of the bonds, so a formally empty shell has one too.", "Energies are from the Fermi level, and states are counted down to −12 eV, or −17 for Hf 5d and C 2p. A shell may have gaps between its marks, so its centre is a mean and needn't be a level. Weight in a distant band can pull a mark far out, and the centre too.", "Densities of states are of both spins, and are converged to about 5%, except beside narrow peaks and in dips. Those at the Fermi level are averaged over about 0.1 eV, so beside a steep edge they take in its tail.", "The rest of the states lies in shells that aren't named, such as most elements' outer s, or in no orbital, as between the atoms. Most metals' empty p shells aren't projected on, so their neighbours' counts and shares take in part of that weight.", "These states are calculated without spin–orbit coupling, which would split Au 5d and Hf 5d."], "caution": "The crystal's structure or ground state is in some doubt; see the notes after the results.", "values": {"filled_shells": {"Hf 5d": {"electrons_per_atom": 2.9, "centre_eV": -2.96, "lower_mark_eV": null, "upper_mark_eV": -0.3}, "Au 5d": {"electrons_per_atom": 9.5, "centre_eV": -4.87, "lower_mark_eV": -5.8, "upper_mark_eV": -3.4}, "C 2p": {"electrons_per_atom": 3.4, "centre_eV": -3.47, "lower_mark_eV": -5.4, "upper_mark_eV": -2.3}}, "states_at_the_fermi_level_per_eV_per_atom": 0.74, "mean_states_per_eV_per_atom_in_ranges_from_the_fermi_level": {"−1.5 to 0 eV": 0.52, "−0.3 to 0 eV": 0.77, "0 to 0.3 eV": 0.59, "0 to 1.5 eV": 0.41}, "shares_at_the_fermi_level_percent": {"Hf 5d": 67, "C 2p": 6, "Au 5d": 4, "the rest": 23}, "states_at_the_fermi_level_per_eV_per_atom_of_its_element": {"Hf 5d": 0.99, "Au 5d": 0.13, "C 2p": 0.17}}, "structure": {"cell": {"a": 3.281, "c": 14.05}, "sites": [["Hf", "4f", "1/3", "2/3", 0.5912], ["Au", "2c", "1/3", "2/3", 0.25], ["C", "2a", 0, 0, 0]], "relaxed_in": "r²SCAN", "starting_structure": "a calculated one, made by putting other elements into a structure from the Materials Project or the Crystallography Open Database and relaxing it with the learned potential PET-OMat"}, "ground_state": {"method": "r²SCAN", "program": "our DFT code", "energy_above_hull_meV_per_atom": 66, "magnetic_order": "none"}, "notes_on_the_results": {"notes": ["Part of Hf 5d lies far down, among the s bands, which pull its lower mark down to −7.8 eV, so that isn't given as a value.", "Within 1.5 eV of the Fermi level the density of states, per eV and atom and averaged over about 0.1 eV, is highest (0.84) at −0.10 eV. It stays above half of that from −0.33 to +0.28 eV. Within 1.5 eV of the Fermi level it is lowest (0.26) at +0.70 eV.", "The remaining notes are on the crystal's structure and ground state.", "Another structure of this formula, one from OQMD in space group Cmcm, lies 61 meV per atom below the crystal."]}, "run_times": {"this_property": ["Our DFT code, r²SCAN single point with density of states (8 atoms, 432 k-points, 2,645-point k-mesh for the density of states): 65 s on 4 vCPUs (Intel Xeon)."]}}